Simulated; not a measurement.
{"formula": "SnTa2O6", "space_group": "C2/c", "property": "point defect", "of": {"defect": "interstitial Sn"}, "method": {"name": "HSE06 supercell at one k-point, with the atoms held where r²SCAN left them after a search in PBEsol, and corrected for its size", "program": "VASP 6.6.1, with our DFT code for the band gap and the permittivities, and pydefect 0.10.1 for the correction", "known_error": "This sort of defect wasn't checked systematically, but donors' levels deeper than 0.1 eV were 0.3 eV from measured ones on average, and anion vacancies' 0.5 eV."}, "notes": ["Charges from +4 to 0 were calculated, in a supercell of 72 atoms whose images lie 10.4 Å apart. There, at one mean-value k-point, away from Γ, VASP relaxed 19 defect structures with PBEsol, and then, with r²SCAN, the best at each charge that the defect held. A relaxation stops, often at its first step in the second functional, once it is predicted to gain under 4 meV more in the first or 8 meV in the second, and that gain is counted. One that runs out of steps may have up to 50 meV left. The size correction (after Kumagai and Oba) uses a static permittivity of 21 to 123 by axis.", "Only its likeliest places were calculated, so a lower one may have been missed. Only the nearest neighbours are listed, so longer bonds may be left out.", "In such a compound of Ta, HSE06's gap may be too wide as well as too narrow, and the levels' depths err with it.", "The remaining notes are on the crystal's structure and ground state.", "The gap in r²SCAN is typically 20 to 30% too narrow, by our tests."], "values": {"host_band_gap_eV": 3.03, "stable_charges": null, "transition_levels": [{"charges": "+4/+2", "above_valence_band_eV": 1.45, "below_conduction_band_eV": 1.58}, {"charges": "+2/+1", "above_valence_band_eV": null, "below_conduction_band_eV": null}, {"charges": "+1/0", "above_valence_band_eV": null, "below_conduction_band_eV": null}]}, "structure": {"cell": {"a": 17.264, "b": 4.87, "c": 5.556, "beta": 91.38}, "sites": [["Sn", "4e", 0, 0.2289, 0.25], ["Ta", "8f", 0.1699, 0.2434, 0.6635], ["O", "8f", 0.073, 0.08, 0.5945], ["O", "8f", 0.1442, 0.4594, 0.928], ["O", "8f", 0.2188, 0.062, 0.3515]], "relaxed_in": "r²SCAN", "starting_structure": "a calculated one from the Materials Project"}, "ground_state": {"method": "r²SCAN", "program": "our DFT code", "energy_above_hull_meV_per_atom": 0, "magnetic_order": "none"}, "notes_on_the_results": {"notes": ["VASP then ran HSE06 on four of the defect's structures and on the perfect cell, with the atoms held. Those are the states that were stable in r²SCAN or might become so, and the hybrid hasn't tested any other charge. The valence-band top is the perfect cell's highest level, moved by r²SCAN's step from its k-point to the true top, and the gap of 3.0 eV is HSE06's by our DFT code. These values leave out spin–orbit coupling, which narrows the ground state's gap by 0.05 eV.", "As the Fermi level rises through the gap, the defect's charge seems to go from +4 to +2, then +1, then 0. (+4/+2) lies 1.45 eV above the valence-band top and 1.58 eV below the conduction-band bottom. It takes more than one electron at once, but there the charge +3 lies 0.02 eV higher, so near that a negative U isn't shown. (+2/+1) isn't settled: at a charge of +1, its electron might trap itself in so polar a crystal, and no distortion that would trap it was calculated. (+1/0) isn't settled: at a charge of +1, its electron might trap itself in so polar a crystal, and no distortion that would trap it was calculated. It isn't known whether the defect can turn negative.", "Counting from the valence-band top, the study from r²SCAN's energies, in the same gap, has (+4/+3) at 1.42 eV; (+3/+2) at 1.45 eV; (+2/+1) not settled; (+1/0) not settled. Not all of that study's levels are settled.", "At a charge of +2, it has 3 O at 2.13 to 2.33 Å, and one Sn atom has moved 1.5 Å away from it. At a charge of +4, it has 4 O at 2.07 to 2.22 Å, and one Sn atom has moved 1.3 Å away from it.", "The remaining notes are on the crystal's structure and ground state.", "The crystal's relaxation began in space group Cc with 18 atoms in the primitive cell, and ended within 0.03 Å of the higher symmetry of space group C2/c."]}, "run_times": {"this_property": ["Our DFT code, r²SCAN single point (18 atoms, 36 k-points): 8 s on 4 vCPUs (AMD EPYC).", "Our DFT code, HSE06 single point with band energies (18 atoms, 36 k-points, bands at 3 k-points): 67 s on 16 vCPUs (AMD EPYC).", "Our DFT code, r²SCAN single point with band energies (18 atoms, 100 k-points, bands at 4 k-points): 13 s on 4 vCPUs (AMD EPYC).", "Our DFT code, r²SCAN DFPT Γ-point phonons, permittivity and Born charges with their ground state (18 atoms, 72 k-points, further k-points of its own for the field's response): 49 s on 16 vCPUs (AMD EPYC).", "pydefect, finite-size charge corrections, 20 runs: 2 to 4 s each on 4 vCPUs (AMD EPYC), summing to 57 s.", "Its runs, timed or not, include those on the perfect crystal, and the semilocal search for the defect's structures."]}}